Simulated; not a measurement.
{"material": "amorphous Si₀.₆Al₀.₄O₁.₈ on monolayer MoSe₂", "family": "amorphous insulators on monolayer channels", "design": {"channel": "MoSe2", "host": "Si", "guest": "Al", "share": 0.4, "nitrogen": 0}, "what": "one cell of amorphous Si₀.₆Al₀.₄O₁.₈", "formula": "Al16O72Si24", "method": "Quenched from the melt with the learned potential PET-MAD, which also gave the vibrations, and relaxed with its cell in r²SCAN (our DFT code). The gap with vibrations is from one snapshot, so its difference from the gap at rest is noisy. A gap is at Γ. It passes over one filled level for every 20 anions, and up to as many empty ones that are spread over fewer than ten atoms. The optical permittivity is from r²SCAN in VASP.", "check_against_measurements": {"summary": "This method failed its check, against 20 barriers for holes by photoemission on MoS₂ and WS₂ of one or more layers. A change of insulator was 1.31 eV off (root mean square), where 0.5 was allowed and predicting no change gives 1.28. The values were 1.0 eV off, and the worst, one each of TiO₂ and ZnO, 2.5 eV. Three changes of channel on silica were 0.95 eV off, against 0.57. Six conduction edges by internal photoemission were from 0.4 eV too low to 1.4 eV too high. These figures are from before hydrogen was tethered to the anions in the melt. The channel's gap, which the barrier for electrons subtracts, is unchecked, as are the density, the permittivity and the bonds.", "properties": {}}, "caveats": ["By our own rule, a cell is partly crystallised if its cations' strongest Bragg peak is over half a perfect crystal's. Glassy ones have 0.15 to 0.4 of it, and some lie between.", "The hybrid's gaps of these glasses can miss those of real films by about 2 eV either way. Silica's is 9.9 eV against a measured 8.9 (Afanas'ev and Stesmans, 2000)."], "quench_ps": 13.8, "partly_crystallised": false, "density_g_cm3": 2.461, "optical_permittivity_zz": 2.32, "gap_ev": {"r2scan": 5.278, "hse06": 6.39, "dielectric_dependent_pbe0": 9.02, "dielectric_dependent_pbe0_with_vibrations": 8.722}, "cations": {"Al": {"anions_around": 4.312, "median_bond_angstrom": 1.797}, "Si": {"anions_around": 4.042, "median_bond_angstrom": 1.615}}, "largest_force_left_ev_angstrom": 0.023, "structure_from_learned_potential": {"lattice_angstrom": [[11.506, 0.0, 0.0], [0.0, 11.506, 0.0], [0.0, 0.0, 11.506]], "sites_fractional": [["O", 0.0064, 0.6009, 0.8446], ["O", 0.9837, 0.0856, 0.4961], ["O", 0.1062, 0.806, 0.8287], ["Si", 0.1293, 0.5725, 0.3711], ["Al", 0.1432, 0.9661, 0.793], ["O", 0.1833, 0.4505, 0.7968], ["O", 0.8516, 0.9043, 0.1787], ["Si", 0.3912, 0.7771, 0.1932], ["Al", 0.2608, 0.4212, 0.9347], ["O", 0.2172, 0.2728, 0.6456], ["Al", 0.8938, 0.3261, 0.6819], ["O", 0.461, 0.6667, 0.2468], ["O", 0.2417, 0.5387, 0.0232], ["Al", 0.4853, 0.1027, 0.6791], ["Al", 0.987, 0.1663, 0.371], ["Al", 0.6118, 0.3369, 0.0183], ["Si", 0.7171, 0.9465, 0.7132], ["O", 0.3496, 0.8602, 0.2971], ["Si", 0.7489, 0.6703, 0.6747], ["O", 0.6283, 0.7934, 0.9428], ["O", 0.652, 0.5854, 0.6165], ["O", 0.2196, 0.9226, 0.4653], ["Si", 0.2594, 0.9754, 0.588], ["Si", 0.164, 0.2574, 0.1194], ["O", 0.4292, 0.1427, 0.8272], ["O", 0.1413, 0.6223, 0.6627], ["O", 0.2364, 0.0314, 0.8861], ["Al", 0.9652, 0.3988, 0.2702], ["O", 0.4402, 0.9325, 0.9118], ["O", 0.4791, 0.8454, 0.1131], ["O", 0.8963, 0.8003, 0.9109], ["O", 0.7278, 0.0844, 0.2446], ["O", 0.8853, 0.2887, 0.355], ["O", 0.6327, 0.654, 0.4037], ["O", 0.7179, 0.4527, 0.0047], ["Si", 0.8338, 0.0403, 0.1663], ["Si", 0.022, 0.7256, 0.9113], ["O", 0.3786, 0.1132, 0.0487], ["O", 0.8331, 0.0785, 0.0279], ["O", 0.2897, 0.2684, 0.1991], ["O", 0.282, 0.7401, 0.1156], ["Al", 0.7167, 0.4604, 0.847], ["O", 0.1397, 0.9375, 0.2461], ["O", 0.0574, 0.6754, 0.4377], ["O", 0.1268, 0.2219, 0.4199], ["O", 0.6139, 0.0043, 0.0368], ["Si", 0.3675, 0.0526, 0.9219], ["Si", 0.2538, 0.9548, 0.3321], ["O", 0.3008, 0.0844, 0.3328], ["O", 0.1457, 0.602, 0.2321], ["Si", 0.2776, 0.3767, 0.7087], ["O", 0.5024, 0.1776, 0.2327], ["O", 0.8699, 0.4757, 0.1874], ["O", 0.5917, 0.0013, 0.7011], ["O", 0.4923, 0.4969, 0.4673], ["Al", 0.7587, 0.7226, 0.9329], ["Al", 0.6961, 0.0875, 0.9468], ["O", 0.3385, 0.4644, 0.621], ["Al", 0.1063, 0.1917, 0.5795], ["O", 0.6617, 0.2461, 0.3788], ["O", 0.6689, 0.7745, 0.2308], ["Si", 0.0731, 0.0123, 0.148], ["O", 0.8096, 0.9946, 0.6242], ["O", 0.3636, 0.3535, 0.8251], ["O", 0.7655, 0.9895, 0.846], ["O", 0.8689, 0.797, 0.4098], ["O", 0.9923, 0.0019, 0.7936], ["O", 0.5701, 0.4059, 0.8594], ["O", 0.8102, 0.3605, 0.7987], ["O", 0.4617, 0.328, 0.0569], ["Si", 0.186, 0.6395, 0.1027], ["Si", 0.5082, 0.2804, 0.8172], ["Si", 0.6417, 0.1992, 0.248], ["Si", 0.6235, 0.5407, 0.4846], ["O", 0.6824, 0.2766, 0.1403], ["O", 0.9622, 0.085, 0.2281], ["Al", 0.9119, 0.9657, 0.9214], ["Si", 0.7659, 0.318, 0.4403], ["O", 0.9852, 0.203, 0.6773], ["Al", 0.2687, 0.2285, 0.3575], ["O", 0.3448, 0.3337, 0.4268], ["Al", 0.1323, 0.7683, 0.676], ["O", 0.0223, 0.9556, 0.033], ["O", 0.8034, 0.6501, 0.0557], ["O", 0.0182, 0.8293, 0.5961], ["Al", 0.9459, 0.0516, 0.6432], ["Si", 0.5444, 0.8895, 0.9995], ["O", 0.7507, 0.6137, 0.8115], ["Si", 0.0709, 0.5298, 0.7387], ["O", 0.5288, 0.2505, 0.6818], ["O", 0.0745, 0.6991, 0.0374], ["O", 0.26, 0.5497, 0.424], ["O", 0.7151, 0.8033, 0.7055], ["O", 0.6501, 0.5478, 0.1967], ["O", 0.8658, 0.6641, 0.5957], ["O", 0.1513, 0.1197, 0.1123], ["Si", 0.9522, 0.7414, 0.5074], ["O", 0.0611, 0.31, 0.1937], ["O", 0.0464, 0.462, 0.3774], ["O", 0.8019, 0.2869, 0.5674], ["Si", 0.766, 0.5308, 0.1159], ["Si", 0.3565, 0.4609, 0.4799], ["Al", 0.799, 0.8156, 0.2831], ["O", 0.2449, 0.8719, 0.6851], ["O", 0.1918, 0.3056, 0.9948], ["O", 0.3775, 0.046, 0.5919], ["Si", 0.4134, 0.2198, 0.1321], ["O", 0.1526, 0.0533, 0.6446], ["O", 0.6178, 0.2148, 0.9127], ["O", 0.9934, 0.4421, 0.6682], ["O", 0.7231, 0.4526, 0.4377], ["Si", 0.6, 0.6596, 0.2669]]}, "structure_after_r2scan": {"lattice_angstrom": [[11.402, 0.304, -0.158], [0.304, 11.81, -0.286], [-0.158, -0.286, 11.328]], "sites_fractional": [["O", 0.0098, 0.6062, 0.8449], ["O", 0.9727, 0.0983, 0.4951], ["O", 0.1091, 0.8041, 0.8363], ["Si", 0.1433, 0.5658, 0.3672], ["Al", 0.1381, 0.9597, 0.7956], ["O", 0.1914, 0.4451, 0.8073], ["O", 0.8385, 0.912, 0.1871], ["Si", 0.3933, 0.7826, 0.1822], ["Al", 0.2828, 0.407, 0.954], ["O", 0.2176, 0.2628, 0.6482], ["Al", 0.9004, 0.3355, 0.6905], ["O", 0.4643, 0.6701, 0.2258], ["O", 0.2521, 0.5326, 0.0327], ["Al", 0.4803, 0.0908, 0.6684], ["Al", 0.9836, 0.1708, 0.3696], ["Al", 0.6, 0.3523, 0.0134], ["Si", 0.7208, 0.9423, 0.702], ["O", 0.3558, 0.8584, 0.2977], ["Si", 0.7524, 0.6685, 0.6785], ["O", 0.6326, 0.7986, 0.946], ["O", 0.6505, 0.5882, 0.6246], ["O", 0.2103, 0.9203, 0.4576], ["Si", 0.2471, 0.9659, 0.5877], ["Si", 0.1579, 0.247, 0.1091], ["O", 0.4325, 0.1319, 0.8172], ["O", 0.1523, 0.6129, 0.6731], ["O", 0.2348, 0.0353, 0.8788], ["Al", 0.9685, 0.394, 0.2609], ["O", 0.4411, 0.9341, 0.9045], ["O", 0.475, 0.8565, 0.1098], ["O", 0.8952, 0.8007, 0.9144], ["O", 0.73, 0.1097, 0.2423], ["O", 0.8891, 0.3008, 0.354], ["O", 0.5998, 0.6583, 0.4184], ["O", 0.698, 0.4714, 0.0068], ["Si", 0.8308, 0.0441, 0.1681], ["Si", 0.0259, 0.7283, 0.9154], ["O", 0.3824, 0.125, 0.0382], ["O", 0.8274, 0.0752, 0.0279], ["O", 0.28, 0.2622, 0.2], ["O", 0.2835, 0.7443, 0.1018], ["Al", 0.7098, 0.4692, 0.8476], ["O", 0.1462, 0.941, 0.2375], ["O", 0.057, 0.652, 0.4447], ["O", 0.1248, 0.216, 0.4218], ["O", 0.6099, 0.0089, 0.0388], ["Si", 0.3681, 0.0555, 0.9114], ["Si", 0.2573, 0.9549, 0.3311], ["O", 0.3041, 0.0796, 0.3362], ["O", 0.1662, 0.6189, 0.2403], ["Si", 0.2773, 0.3656, 0.7136], ["O", 0.5018, 0.1978, 0.228], ["O", 0.8757, 0.4733, 0.1761], ["O", 0.5913, 0.9892, 0.6754], ["O", 0.4987, 0.4793, 0.4802], ["Al", 0.764, 0.7246, 0.9402], ["Al", 0.6868, 0.0856, 0.948], ["O", 0.3403, 0.4456, 0.6288], ["Al", 0.1018, 0.1881, 0.5832], ["O", 0.6623, 0.2729, 0.3784], ["O", 0.6607, 0.7825, 0.2545], ["Si", 0.0754, 0.0141, 0.1418], ["O", 0.816, 0.9904, 0.6214], ["O", 0.37, 0.3372, 0.8274], ["O", 0.7573, 0.9892, 0.8413], ["O", 0.8706, 0.782, 0.4083], ["O", 0.9868, 0.001, 0.7953], ["O", 0.5706, 0.3986, 0.8511], ["O", 0.8165, 0.3745, 0.8083], ["O", 0.4394, 0.342, 0.0521], ["Si", 0.1955, 0.6415, 0.1052], ["Si", 0.5113, 0.2713, 0.8092], ["Si", 0.6405, 0.2227, 0.2456], ["Si", 0.6181, 0.5446, 0.4893], ["O", 0.6708, 0.2982, 0.1388], ["O", 0.9631, 0.0845, 0.2257], ["Al", 0.9056, 0.9634, 0.918], ["Si", 0.7711, 0.3379, 0.4399], ["O", 0.984, 0.2058, 0.6875], ["Al", 0.2667, 0.222, 0.3599], ["O", 0.3483, 0.3237, 0.4266], ["Al", 0.136, 0.7564, 0.6822], ["O", 0.0179, 0.9498, 0.031], ["O", 0.8034, 0.6559, 0.0671], ["O", 0.0165, 0.8116, 0.6017], ["Al", 0.9451, 0.0594, 0.6447], ["Si", 0.5438, 0.8955, 0.9997], ["O", 0.7527, 0.6174, 0.8166], ["Si", 0.081, 0.5268, 0.7454], ["O", 0.5287, 0.2321, 0.6729], ["O", 0.0758, 0.6973, 0.0434], ["O", 0.2717, 0.5421, 0.4316], ["O", 0.7243, 0.8028, 0.702], ["O", 0.6641, 0.5594, 0.2146], ["O", 0.8662, 0.6528, 0.5949], ["O", 0.1519, 0.1117, 0.0983], ["Si", 0.9512, 0.7252, 0.5103], ["O", 0.0448, 0.291, 0.1773], ["O", 0.0758, 0.4518, 0.3484], ["O", 0.8062, 0.3084, 0.5694], ["Si", 0.7664, 0.5392, 0.119], ["Si", 0.3628, 0.4467, 0.4873], ["Al", 0.7985, 0.8185, 0.2842], ["O", 0.236, 0.8668, 0.6836], ["O", 0.194, 0.3022, 0.9929], ["O", 0.3638, 0.0323, 0.5925], ["Si", 0.4064, 0.2313, 0.1269], ["O", 0.1377, 0.0469, 0.6433], ["O", 0.61, 0.2157, 0.9159], ["O", 0.0025, 0.4402, 0.6723], ["O", 0.7308, 0.4714, 0.4357], ["Si", 0.5972, 0.6689, 0.2773]]}, "run_times": ["r²SCAN and HSE06 on the channel in our DFT code, 2 runs (3 to 12 atoms): 10 to 58 s each on 16 vCPUs (AMD EPYC).", "melt, quench and vibrations of the glass with PET-MAD, 6 runs (112 atoms): 2,626 to 3,510 s each on 4 vCPUs (AMD EPYC).", "r²SCAN relaxation of the glass in our DFT code, 6 runs (112 atoms): 91 to 248 s each on 16 vCPUs (AMD EPYC, Intel Xeon).", "levels of the glass in our DFT code, once with HSE06 and twice with dielectric-dependent PBE0, 6 runs (112 atoms): 170 to 353 s each on 16 vCPUs (AMD EPYC, Intel Xeon).", "melt and quench of the film with PET-MAD, 16 runs (152 atoms): 1,633 to 2,027 s each on 4 vCPUs (AMD EPYC).", "relaxation of the sheet on the film with PET-MAD and D3, 16 runs (188 atoms): 135 to 854 s each on 4 vCPUs (AMD EPYC, Intel Xeon).", "r²SCAN+rVV10 relaxation of the stack in our DFT code, 16 runs (188 atoms): 65 to 359 s each on 16 vCPUs (AMD EPYC, Intel Xeon)."]}